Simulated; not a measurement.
{"formula": "Ba3MgSi2O8", "space_group": "P-3", "property": "Seebeck coefficient against doping and temperature", "of": {"carriers": "holes"}, "method": {"name": "Boltzmann equation at a constant relaxation time, on r²SCAN's bands with spin–orbit coupling", "program": "The DFT code and BoltzTraP2 26.3.1", "known_error": "In our only tests with gaps over 1 eV in r²SCAN, on three oxides and TiCoSb, whose gaps reach 2.2 eV, it fell short of all 14 measured coefficients, typically by a third. Our checks add no k-points between the lines that a note describes, so a value can occasionally be off by several times what they show, above all where many bands cross near an edge, as in a supercell."}, "notes": ["Each mass is that of one parabolic band with as many holes and the same conductivity or Seebeck coefficient.", "The values without an axis are for grains of all orientations side by side.", "While one sign of carrier conducts, the coefficient depends on how the relaxation time changes with energy, and not on its length. The second set of values has scattering in proportion to the density of states, which in doped crystals missed measurements by more, nearly always falling short, and sometimes had the wrong sign.", "Doping only moves the Fermi level in the static crystal's bands, which is crude at 10²¹ per cm³. Phonon drag and polarons are left out, and whether the crystal can be so doped or so heated isn't calculated.", "The remaining notes are on the crystal's structure and ground state.", "The gap in r²SCAN is typically 20 to 30% too narrow, by our tests."], "caution": "Some of these results are doubtful; see the notes after them.", "structure": {"cell": {"a": 9.727, "c": 7.284}, "sites": [["Ba", "1a", 0, 0, 0], ["Ba", "2d", "1/3", "2/3", 0.0085], ["Ba", "6g", 0.0021, 0.3341, 0.6811], ["Mg", "1b", 0, 0, 0.5], ["Mg", "2d", "1/3", "2/3", 0.5178], ["Si", "6g", 0.0093, 0.3379, 0.2427], ["O", "6g", 0.0013, 0.8254, 0.6756], ["O", "6g", 0.0514, 0.3572, 0.0275], ["O", "6g", 0.1562, 0.6656, 0.701], ["O", "6g", 0.1558, 0.4903, 0.3513]], "relaxed_in": "r²SCAN", "starting_structure": "a calculated one from the Materials Project"}, "values": {"net_doping_per_cm3": [1e+18, 1e+19, 1e+20, 1e+21], "seebeck_coefficient_microvolt_per_K": {"300 K": [717, 518, 320, 131], "600 K": [795, 596, 398, 205], "900 K": [839, 641, 443, 247]}, "seebeck_coefficient_with_scattering_by_density_of_states_microvolt_per_K": {"300 K": [694, 496, 296, 83], "600 K": [754, 556, 358, 163], "900 K": [802, 604, 406, 212]}, "seebeck_coefficient_by_axis_microvolt_per_K": {"a": {"300 K": [755, 557, 361, 183], "600 K": [829, 631, 432, 235], "900 K": [864, 666, 468, 270]}, "c": {"300 K": [708, 510, 311, 117], "600 K": [783, 585, 387, 194], "900 K": [829, 630, 432, 237]}}, "conductivity_over_relaxation_time_1e18_per_ohm_m_s": {"300 K": [0.0054, 0.054, 0.53, 4.6], "600 K": [0.0037, 0.037, 0.37, 3.4], "900 K": [0.0029, 0.029, 0.29, 2.8]}, "conductivity_over_relaxation_time_by_axis_1e18_per_ohm_m_s": {"a": {"300 K": [0.0015, 0.015, 0.15, 1.5], "600 K": [0.0014, 0.014, 0.14, 1.4], "900 K": [0.0013, 0.013, 0.13, 1.3]}, "c": {"300 K": [0.013, 0.13, 1.3, 11], "600 K": [0.0084, 0.084, 0.83, 7.3], "900 K": [0.0063, 0.063, 0.62, 5.8]}}, "fermi_level_below_the_valence_band_top_eV": {"300 K": [-0.16, -0.11, -0.04, 0.03], "600 K": [-0.38, -0.26, -0.14, -0.01], "900 K": [-0.62, -0.44, -0.26, -0.07]}, "conductivity_mass_in_electron_masses": {"300 K": [5.2, 5.2, 5.3, 6.1], "600 K": [7.5, 7.6, 7.6, 8.4], "900 K": [9.6, 9.6, 9.6, 10]}, "seebeck_mass_in_electron_masses": {"300 K": [5.6, 5.6, 5.5, 5.1], "600 K": [5.2, 5.1, 5.1, 5.0], "900 K": [4.8, 4.8, 4.8, 4.8]}, "highest_power_factor_over_relaxation_time_1e10_W_per_m_K2_s": {"300 K": 8.5, "600 K": 14, "900 K": 17}, "doping_at_that_power_factor_per_cm3": {"300 K": 5e+20, "600 K": 1e+21, "900 K": 1e+21}, "seebeck_coefficient_at_that_power_factor_microvolt_per_K": {"300 K": 178, "600 K": 205, "900 K": 247}, "gap_of_these_bands_eV": 5.57}, "ground_state": {"method": "r²SCAN", "program": "dft", "energy_above_hull_meV_per_atom": 3, "magnetic_order": "none"}, "notes_on_the_results": {"notes": ["The holes are so heavy that they may hop rather than move in bands, which the calculation assumes.", "The bands have a gap of 5.57 eV, against a gap of 5.59 eV without spin–orbit coupling.", "Within 0.3 eV of their top, the valence bands have maxima at Γ (one valley), at Γ (one valley, 0.07 eV lower), at a point near k = (0.67, −0.33, 0.08) (2 valleys, 0.08 eV lower), at A (one valley, 0.11 eV lower) and further off at other points. Here k is in the reciprocal axes of the conventional cell. Valleys with a barrier of under 15 meV between them count as one. Where two bands cross, the interpolation can make the crossing look like a valley.", "The sums count the calculated bands' states within 1.2 eV of the band edges, with BoltzTraP2's limit on the Fermi function's argument (fd._FD_XMAX) set to 60. For the second set, our script finds the mean squared velocity at each energy in bins of 0.005 meV, on up to eight randomly shifted k-meshes.", "BoltzTraP2 interpolated the bands from 348 k-points that symmetry leaves distinct, and misses further points near the edges by about 2 meV. The crystal's lattice planes lie up to 8.4 Å apart, so each k-point near a band edge was put on a line of 16 across the zone, at right angles to those planes. As a check, the sums were repeated with lines of half as many, with other random shifts. That changes the given tables of Seebeck coefficients and conductivities by 3% or less, with a coefficient's size taken as at least 86 μV/K and at most 500.", "The highest power factor is sought among the dopings of 10¹⁷ to 10²¹ per cm³ that give the coefficient the carriers' own sign, and leave the Fermi level within 0.5 eV of the gap. At 600 and 900 K it is still rising at one of those limits."]}, "run_times": {"this_property": ["r²SCAN+SOC single point with band energies, 2 runs (42 atoms, 18 k-points): 62 s (bands at 16 k-points) and 3.3 min (bands at 85 k-points) on 16 vCPUs (Intel Xeon).", "r²SCAN+SOC single point with band energies, 3 runs (42 atoms, 18 k-points, bands at 95 k-points): 4.5 to 7.7 min each on 16 vCPUs (Intel Xeon), summing to 19 min.", "BoltzTraP2, band interpolation and Boltzmann transport, 2 runs (42 atoms, 32 bands): 21 s (100 irreducible k-points) and 23 s (348 irreducible k-points) on 4 vCPUs (AMD EPYC).", "BoltzTraP2, band interpolation and search for valleys (42 atoms, 32 bands, 69 irreducible k-points): 3 s on 4 vCPUs (AMD EPYC).", "Together these used 6.2 vCPU-hours."]}}